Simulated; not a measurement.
{"series": "Single impacts of O on bare TiN(100), along the normal, aimed at point 1 of an evenly scattered sequence", "what_changes": "the impact's energy", "about": "These values are gathered from the members' own records, and the series may have further members that aren't given here. A pair of members is compared in the methods that have both. The methods disagree on it if two put it in opposite orders, each by more than any stated margin, and it's otherwise too close to tell if one is within that margin. Signs are counted likewise. A percentage is null where the mean size is within the margin. Agreement between methods doesn't show that they're right.", "quantities": [{"quantity": "the share of its energy that the projectile takes away, in %", "methods_and_checks": ["Each value is from one trajectory of a neutral atom into a slab at rest, by Born–Oppenheimer dynamics in VASP in the functional that is named. It hasn't been checked against measurements. The periodic cells are small, which can change what leaves and the damage. Such cells were tested against much larger ones with Ar, on a learned potential. Where either cell lost an atom off its top, both lost as many in about 70%. The counts of broken bonds differed by 28% of their mean. Bonds are judged by distance."], "members": [{"member": "5 eV", "note": "In r²SCAN: The O stays, and once relaxed lies 2.1 Å above the host's top, bonded to 1 Ti (1.64 Å). Nothing leaves within 323 fs. Once relaxed, the slab's remaining atoms are within 0.7 Å of their places, and no bond between them is broken or new. Its own record lists a doubt.", "r²SCAN": 0.0}, {"member": "25 eV", "note": "In r²SCAN: The O stays, and once relaxed lies level with the host's top, bonded to 5 Ti (2.17 to 2.21 Å). Nothing leaves within 252 fs. Once relaxed, atoms of the slab that have moved by over 1 Å: 2 N (the deepest began level with the host's top), of which 1 took a like atom's place. The furthest move is 3.94 Å. Bonds between its remaining atoms that are broken: 8 Ti–N. New ones: 5 Ti–N and 1 N–N (1.40 to 2.18 Å).", "r²SCAN": 0.0}]}, {"quantity": "the projectile's greatest depth beneath the host's highest atom, in Å", "methods_and_checks": ["Each value is from one trajectory of a neutral atom into a slab at rest, by Born–Oppenheimer dynamics in VASP in the functional that is named. It hasn't been checked against measurements."], "members": [{"member": "5 eV", "note": "Its own record lists a doubt.", "r²SCAN": -0.79}, {"member": "25 eV", "r²SCAN": 1.23}]}, {"quantity": "the greatest kinetic energy of any of the slab's atoms, in eV", "methods_and_checks": ["Each value is from one trajectory of a neutral atom into a slab at rest, by Born–Oppenheimer dynamics in VASP in the functional that is named. It hasn't been checked against measurements."], "members": [{"member": "5 eV", "note": "Its own record lists a doubt.", "r²SCAN": 1.95}, {"member": "25 eV", "r²SCAN": 5.77}]}, {"quantity": "the potential energy at the step with the greatest force on the projectile, in eV", "methods_and_checks": ["Single points in VASP on structures from one r²SCAN trajectory for each member, counted from the slab at rest and the projectile far away. All the methods share those structures, and what an impact leaves is partly chance, so their agreement doesn't make a jump between members a trend. No such energy has been checked against a measurement."], "members": [{"member": "5 eV", "note": "Its own record lists a doubt.", "r²SCAN": 1.73, "r²SCAN+rVV10": 1.63, "PBEsol": 1.1, "RPBE": 2.41}, {"member": "25 eV", "r²SCAN": 7.84, "r²SCAN+rVV10": 7.72, "PBEsol": 6.77, "RPBE": 8.43}], "agreement": {"margin": 0.2, "all methods": {"on_each_member's_sign": {"agree": 2, "disagree": 0}, "on_each_pair's_order": {"agree": 1, "disagree": 0}}, "r²SCAN+rVV10 against r²SCAN": {"on_each_member's_sign": {"agree": 2, "disagree": 0}, "on_each_pair's_order": {"agree": 1, "disagree": 0}, "mean_difference": -0.11, "mean_absolute_difference_as_percent_of_the_mean_size": 2.3, "mean_absolute_difference_in_changes_between_members_as_percent_of_their_mean_size": 0.3}, "PBEsol against r²SCAN": {"on_each_member's_sign": {"agree": 2, "disagree": 0}, "on_each_pair's_order": {"agree": 1, "disagree": 0}, "mean_difference": -0.85, "mean_absolute_difference_as_percent_of_the_mean_size": 17.8, "mean_absolute_difference_in_changes_between_members_as_percent_of_their_mean_size": 7.2}, "RPBE against r²SCAN": {"on_each_member's_sign": {"agree": 2, "disagree": 0}, "on_each_pair's_order": {"agree": 1, "disagree": 0}, "mean_difference": 0.635, "mean_absolute_difference_as_percent_of_the_mean_size": 13.3, "mean_absolute_difference_in_changes_between_members_as_percent_of_their_mean_size": 1.5}}}, {"quantity": "the lasting energy of the relaxed slab and of all that left it, in eV", "methods_and_checks": ["Single points in VASP on structures from one r²SCAN trajectory for each member, counted from the slab at rest and the projectile far away. All the methods share those structures, and what an impact leaves is partly chance, so their agreement doesn't make a jump between members a trend. No such energy has been checked against a measurement. The periodic cells are small, which can change what leaves and the damage. Such cells were tested against much larger ones with Ar, on a learned potential. Where either cell lost an atom off its top, both lost as many in about 70%. The counts of broken bonds differed by 28% of their mean. Bonds are judged by distance."], "members": [{"member": "5 eV", "note": "One k-point couples the damage to its periodic images, so each method's value includes +0.04 eV, by which a shifted 2×2 mesh changes r²SCAN's on the same structures. Its own record lists a doubt.", "r²SCAN": -6.03, "r²SCAN+rVV10": -6.05, "PBEsol": -6.1, "RPBE": -5.77}, {"member": "25 eV", "note": "One k-point couples the damage to its periodic images, so each method's value includes +0.05 eV, by which a shifted 2×2 mesh changes r²SCAN's on the same structures.", "r²SCAN": -3.63, "r²SCAN+rVV10": -3.72, "PBEsol": -4.31, "RPBE": -3.31}], "agreement": {"margin": 0.3, "all methods": {"on_each_member's_sign": {"agree": 2, "disagree": 0}, "on_each_pair's_order": {"agree": 1, "disagree": 0}}, "r²SCAN+rVV10 against r²SCAN": {"on_each_member's_sign": {"agree": 2, "disagree": 0}, "on_each_pair's_order": {"agree": 1, "disagree": 0}, "mean_difference": -0.055, "mean_absolute_difference_as_percent_of_the_mean_size": 1.1, "mean_absolute_difference_in_changes_between_members_as_percent_of_their_mean_size": 2.9}, "PBEsol against r²SCAN": {"on_each_member's_sign": {"agree": 2, "disagree": 0}, "on_each_pair's_order": {"agree": 1, "disagree": 0}, "mean_difference": -0.375, "mean_absolute_difference_as_percent_of_the_mean_size": 7.8, "mean_absolute_difference_in_changes_between_members_as_percent_of_their_mean_size": 25.4}, "RPBE against r²SCAN": {"on_each_member's_sign": {"agree": 2, "disagree": 0}, "on_each_pair's_order": {"agree": 1, "disagree": 0}, "mean_difference": 0.29, "mean_absolute_difference_as_percent_of_the_mean_size": 6.0, "mean_absolute_difference_in_changes_between_members_as_percent_of_their_mean_size": 2.5}}}]}